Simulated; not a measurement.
{"formula": "Sr6Ge2NS", "space_group": "P2_1/c", "property": "orbital make-up of the electronic states", "method": {"name": "r²SCAN+rVV10, with Löwdin's projections of the states", "program": "our DFT code", "known_error": "In our tests on 61 crystals, our DFT code and VASP agreed within 0.05 eV on a centre and 1 point on a share nine times in ten, but another choice of orbitals often changes a share by 10 to 60% of itself, and typically moves a centre by 0.1 eV, or by 0.3 for an early metal's d and 0.7 for a metal's p."}, "notes": ["Our DFT code projects the states on free atoms' orbitals, made orthogonal by Löwdin's method, and our own script averages over energy, so counts and shares are approximate.", "A shell's centre is the mean energy of the middle 80% of its filled states, over all its element's atoms, and its marks are the means around their 10% and 90% points. Its count includes its share of the bonds, so a formally empty shell has one too.", "What a shell has below the lowest energy that is counted, as in the 2s bands of N, O and F, is left out, so its count can be short.", "Energies are from the Fermi level, and states are counted down to −12 eV, or −17 for Ge 4s. A shell may have gaps between its marks, so its centre is a mean and needn't be a level. Weight in a distant band can pull a mark far out, and the centre too.", "Densities of states are of both spins, and are converged to about 5%, except beside narrow peaks and in dips. Those at the Fermi level are averaged over about 0.1 eV, so beside a steep edge they take in its tail.", "The rest of the states lies in shells that aren't named, such as most elements' outer s, or in no orbital, as between the atoms. Most metals' empty p shells aren't projected on, so their neighbours' counts and shares take in part of that weight.", "The empty d shell of Sr is projected on for the shares, and not for the counts.", "The d shell of Sr is wide enough to take in part of the neighbours' states, so its weight at the Fermi level can be too high."], "caution": "The crystal's structure or ground state is in some doubt; see the notes after the results.", "values": {"filled_shells": {"Ge 4s": {"electrons_per_atom": 1.7, "centre_eV": -6.99, "lower_mark_eV": -7.3, "upper_mark_eV": -6.5}, "Ge 4p": {"electrons_per_atom": 4.1, "centre_eV": -0.58, "lower_mark_eV": -1.4, "upper_mark_eV": -0.1}, "N 2p": {"electrons_per_atom": 4.9, "centre_eV": -1.23, "lower_mark_eV": -1.6, "upper_mark_eV": -0.6}, "S 3p": {"electrons_per_atom": 5.4, "centre_eV": -3.22, "lower_mark_eV": -3.3, "upper_mark_eV": -2.1}}, "states_at_the_fermi_level_per_eV_per_atom": 0.57, "mean_states_per_eV_per_atom_in_ranges_from_the_fermi_level": {"−1.5 to 0 eV": 1.02, "−0.3 to 0 eV": 0.94, "0 to 0.3 eV": 0.33, "0 to 1.5 eV": 0.068}, "shares_at_the_fermi_level_percent": {"Ge 4p": 61, "Sr 4d": 32, "N 2p": 2, "S 3p": 1, "the rest": 4}, "states_at_the_fermi_level_per_eV_per_atom_of_its_element": {"Sr 4d": 0.3, "Ge 4s": 0.005, "Ge 4p": 1.73, "N 2p": 0.11, "S 3p": 0.054}}, "structure": {"cell": {"a": 7.32, "b": 7.695, "c": 12.914, "beta": 124.53}, "sites": [["Sr", "4e", 0.1302, 0.2127, 0.4522], ["Sr", "4e", 0.2438, 0.6819, 0.4537], ["Sr", "4e", 0.3255, 0.0304, 0.2344], ["Ge", "4e", 0.2322, 0.0623, 0.7491], ["N", "2a", 0, 0, 0], ["S", "2d", 0.5, 0, 0.5]], "relaxed_in": "r²SCAN+rVV10", "starting_structure": "a calculated one from the Alexandria database"}, "ground_state": {"method": "r²SCAN+rVV10", "program": "our DFT code", "energy_above_hull_meV_per_atom": 53, "magnetic_order": "ferromagnetic", "kind_of_order_is_decided_in_this_method": false}, "notes_on_the_results": {"notes": ["Within 1.5 eV of the Fermi level the density of states, per eV and atom and averaged over about 0.1 eV, is highest (1.57) at −1.35 eV. It stays above half of that from −1.58 to −1.12 eV, which reaches beyond those 1.5 eV. Unaveraged, it is under 0.002, as in a gap or a very light band, from about +0.33 to +1.38 eV.", "The remaining notes are on the crystal's structure and ground state.", "The magnetic order is undecided, since the lowest states are too close to rank with confidence. DFT often gives a metal weak moments that the real one lacks, so this one's may not be real."]}, "run_times": {"this_property": ["Our DFT code, r²SCAN+rVV10 single point with density of states, 2 runs (20 atoms, 100 k-points, 567-point k-mesh for the density of states, spin-polarised): 2.7 to 7.0 min each on 16 vCPUs.", "Of these, the runs added for the analysis of the shells (methods run: r²SCAN+rVV10) used 1.9 vCPU-hours.", "Of these, the runs added for the analysis of the Fermi level (methods run: r²SCAN+rVV10) used 44 vCPU-minutes.", "A calculation may also rest on runs that weren't added for it."]}}